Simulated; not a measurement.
{"formula": "Ta11Nb4B20", "space_group": "Immm", "property": "optical response and colour of a metal", "method": {"name": "r²SCAN", "program": "dft", "known_error": "In our tests on 21 metals, its reflectance near 633 nm missed the measured one by 4 percentage points in the median, but by 19 to 28 in copper, TiN and AuAl₂, and in an earlier test by 38 in VN."}, "notes": ["The spectrum is that of independent particles, without local fields or spin–orbit coupling. The free electrons' damping isn't calculated, but taken as 0.1 eV. The transitions between bands are smeared by 0.1 eV, and their lifetimes, which would smooth peaks and dips, are left out.", "A reflectance is a flat surface's at normal incidence, and the colour is that of its mirror reflection in daylight. They and ε are means over polarisations. The film is free-standing and has that mean ε, and the sunlight is AM1.5G. The sphere is far smaller than the wavelength, and a value for a range is a mean over photon energy.", "The lowest plasmon is taken as the first energy at which ε₁ rises through zero with an ε₂ under 2, or under 5 if that zero is sharp. The strongest peak of energy loss can lie far higher. Over 8 eV ε₁ often grazes zero, so the plasmon can be many eV wide, and another zero could have counted. Its energy hasn't been tested against measurement."], "structure": {"cell": {"a": 3.135, "b": 3.295, "c": 70.118}, "sites": [["Ta", "2a", 0, 0, 0], ["Ta", "4j", 0.5, 0, 0.0369], ["Ta", "4j", 0.5, 0, 0.1629], ["Ta", "4j", 0.5, 0, 0.237], ["Ta", "4j", 0.5, 0, 0.363], ["Ta", "4j", 0.5, 0, 0.4371], ["Nb", "4i", 0, 0, 0.2], ["Nb", "4i", 0, 0, 0.4001], ["B", "4i", 0, 0, 0.0871], ["B", "4i", 0, 0, 0.1128], ["B", "4i", 0, 0, 0.2871], ["B", "4i", 0, 0, 0.3129], ["B", "4i", 0, 0, 0.4872], ["B", "4j", 0.5, 0, 0.0732], ["B", "4j", 0.5, 0, 0.1267], ["B", "4j", 0.5, 0, 0.2732], ["B", "4j", 0.5, 0, 0.3268], ["B", "4j", 0.5, 0, 0.4733]], "relaxed_in": "r²SCAN", "starting_structure": "a guess, made by putting other elements into another crystal's structure, and relaxing or resizing it with learned potentials"}, "values": {"unscreened_plasma_energy_of_free_electrons_eV": 5.89, "least_unscreened_plasma_energy_over_polarisations_eV": 5.4, "polarisation_of_plasmon_and_onset": "along a", "lowest_plasmon_eV": 23.35, "interband_onset_eV": null, "reflectance_percent": {"450 nm": 49, "550 nm": 49, "633 nm": 55, "650 nm": 56}, "permittivity_at_633_nm": {"ε1": -2.0, "ε2": 18}, "interband_ε2": {"0.5 eV": 54, "0.75 eV": 40, "1 eV": 30, "1.25 eV": 25, "1.5 eV": 25, "2 eV": 17, "3 eV": 15, "5 eV": 11}, "plasmonic_quality_−ε1/ε2_at_633_nm": 0.11, "colour_CIELAB": {"L*": 76, "a*": 3, "b*": 1, "C*": 3}, "sunlight_absorbed_by_an_opaque_piece_percent": 39, "daylight_through_a_10_nm_film_percent": 26, "width_of_hyperbolic_range_eV": 0.0, "absorption_of_a_small_sphere_in_water_um2_per_um3": {"400 to 700 nm": 15, "700 to 1350 nm": 5.1}, "mean_interband_ε2_from_800_to_2500_nm": 33}, "ground_state": {"method": "r²SCAN", "program": "dft", "energy_above_hull_meV_per_atom": 0, "magnetic_order": "none"}, "notes_on_the_results": {"notes": ["The free electrons' plasma energy is 5.89 eV (6.5 along a, 5.8 along b and 5.4 along c). The plasmon is given for light polarised along a, where the crystal conducts best. That polarisation's ε₁ first rises through zero at 2.21 eV, but with an ε₂ of 13 that is too damped to count as a plasmon. The lowest zero that is sharp, or has little loss, is the plasmon at 23.35 eV.", "For light polarised along a, the ε₂ of the transitions between bands is already over 1 at 0.3 eV, the lowest energy that is looked at, so no onset is given. A clear window, in which it stays under 1 just above the plasmon, is looked for only where the plasmon lies under 5 eV.", "At 633 nm, depending on the polarisation, it reflects 56% along a, 53% along b and 55% along c, a contrast of 3 points.", "The absorption of a small sphere of it in water has no strong, clear peak between 0.5 and 5 eV, but rises to 40 μm² per μm³ by 5 eV. The sphere's plasmon needs ε₁ near −3.5 and a small ε₂.", "From 5.60 eV to 8 eV, the highest that is looked at, ε₁ is negative for one polarisation and positive for another, and that is the widest of several such stretches. But to count as hyperbolic it has to be larger in size than ε₂ in both, and no such range is 0.05 eV wide. Within that stretch it comes nearest at 7.37 eV, where ε is 1.8 + 9.1i along a, −1.9 + 9.3i along b and 0.58 + 8.3i along c."]}, "run_times": {"this_property": ["r²SCAN single point with independent-particle optics (35 atoms, 225 k-points, 331 bands, k·p interpolation between the k-points): 4.0 min on 16 vCPUs (AMD EPYC)."]}}